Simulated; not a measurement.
{"molecule": "GeCl3(NH2)", "what": "The cross section and rate for the ionisation of aminotrichlorogermane by electrons, with its polarisability, in the gas", "formula": "H2Cl3GeN", "ligands": {"NH2": "amido"}, "about": "Each species is calculated as one molecule in vacuum, in its lowest form found. Molecules are chosen to fill series, and some have never been made.", "series": ["The ions of MCl3(NH2), in the gas", "The ions of Ge(NH2)X3, in the gas", "The ions of GeCl3X, in the gas", "The ions of GeClₙ(NH2), in the gas", "The ions of GeCl₄₋ₙ(NH2)ₙ, in the gas"], "method": {"structure": "The lowest form found of the neutral, a singlet, from starts that the learned potential OrbMol-v2 proposed. It was relaxed in ωB97X-D3(BJ), in PySCF.", "cross_section": "The binary-encounter-Bethe (BEB) model of Kim and Rudd (Phys. Rev. A 50, 3954), a formula with no fitted constant, on the binding and kinetic energies of Hartree–Fock orbitals from PySCF 2.15.1. Those are in def2-TZVP. The level with the largest share (95%) of the orbital that ωB97X-D3(BJ)'s ion lacks is moved to ωB97M-V's vertical ionisation energy, as is any that lies above that, and the others keep Hartree–Fock's energies, which are often too deep. The rates depend strongly on those levels, so they're rougher than the peak. It's the total over all the ions that a collision gives, but leaves out excitation followed by autoionisation. Orbitals of like energies are listed together. Atoms beyond Ne have that basis uncontracted, and SBKJC core potentials, after Huo and Kim (Chem. Phys. Lett. 319, 576). Ionisation from those cores is left out.", "on_G₀W₀'s_levels": "The same sum, on ωB97X-D3(BJ)'s orbitals in that basis, with their binding energies from PySCF's G₀W₀ (density-fitted, by analytic continuation), and with no level moved. Each estimates a band of the photoelectron spectrum, without spin–orbit coupling, though beyond about 20 eV a real band often breaks up into satellites. Levels that DFT puts deeper than 40 eV only keep DFT's energies, and are marked so. A level's make-up is Löwdin's, in the free atoms' orbitals.", "dipole_and_polarisability": "ωB97M-V without its VV10 term, in PySCF, with all electrons in x2c-TZVPPall and diffuse functions. The polarisability is the electronic part alone, from the dipole in small static fields."}, "checks_against_measurements": ["On 13 measured peak cross sections of main-group molecules (etchants, CO2 and halides of Si, Ga, Ge and Sn), BEB on Hartree–Fock's levels is off by a mean of 1.54 Å² (20.6%), and it misses the limits that were set beforehand (20% in values, 50% in their differences, and 85% of those with the right sign). Its mean signed error is -9.8%, and its largest is 3.71 Å². Its differences between related molecules are 38% off, and 10 of the 11 that are clearly not zero have the right sign. On those 13, BEB on G₀W₀'s levels is off by 22.7%, and misses the limits too. On 7 more (alcohols, oxides of nitrogen and C2H2), which are too few to judge, the two are off by 12.5% and 20.6%, or 16.1% and 19.5% with a rough value for SiMe4.", "The rates, and the cross sections away from the peak, aren't checked.", "On 240 measured photoelectron bands up to 20 eV, of 50 small closed-shell molecules with no metal (matched in order), G₀W₀ is off by a mean of 0.24 eV (1.6%) and at most 1.0 eV, which passes the limit of 3% that was set beforehand. On 58 measured first bands of closed shells, many with heavy atoms, G₀W₀ is off by a mean of 0.15 eV (1.3%) and at most 0.5 eV, which passes the limit of 3% that was set beforehand. Radicals' aren't checked.", "On 16 measured polarisabilities (of hydrides, halides, three metallocenes and OsO4), ωB97M-V is off by a mean of 0.31 Å³ (3.6%), which passes the limit of 6% that was set beforehand, as do its trends. It had no case like this one, so this counts as unchecked."], "vertical_ionisation_energy_eV": {"ωB97M-V": 10.84, "PBE0-D3(BJ)": 10.59, "r²SCAN-D4": 10.36, "B2GP-PLYP-D3(BJ)": 10.81, "CCSD(T)": 10.88}, "Hartree–Fock_orbitals_[binding_eV,kinetic_eV,electrons]": [[12.1, 38.0, 2, "moved to the ionisation energy"], [12.7, 24.9, 4], [12.9, 24.1, 2], [13.4, 22.8, 2], [13.4, 24.9, 4], [15.2, 22.0, 4], [16.2, 27.9, 2], [18.8, 34.5, 2], [20.0, 21.4, 2], [29.8, 14.7, 4], [30.6, 21.2, 2], [32.1, 39.5, 2], [424.0, 601.9, 2]], "BEB_cross_section_Å²": {"12 eV": 0.114, "15 eV": 1.32, "20 eV": 4.62, "30 eV": 9.3, "50 eV": 13.2, "70 eV": 14.0, "100 eV": 13.5, "200 eV": 10.6, "500 eV": 6.1, "1000 eV": 3.67}, "its_peak": {"eV": 72, "Å²": 14.0}, "BEB_rate_coefficient_for_Maxwellian_electrons_m³_per_s": {"kT = 2 eV": {"value": 1.8e-16, "with_the_methods'_highest_and_lowest_ionisation_energies": [1.8e-16, 2e-16]}, "kT = 3 eV": {"value": 2e-15, "with_the_methods'_highest_and_lowest_ionisation_energies": [2e-15, 2.1e-15]}, "kT = 5 eV": {"value": 1.6e-14, "with_the_methods'_highest_and_lowest_ionisation_energies": [1.6e-14, 1.6e-14]}, "kT = 10 eV": {"value": 9.1e-14, "with_the_methods'_highest_and_lowest_ionisation_energies": [9.1e-14, 9.2e-14]}}, "on_G₀W₀'s_levels": {"G₀W₀_levels_[binding_eV,kinetic_eV,electrons,make-up]": [[11.1, 40.0, 2, "75% N 2p, 21% Cl 3p"], [11.9, 24.9, 2, "100% Cl 3p"], [12.2, 24.7, 4, "96% Cl 3p"], [12.6, 26.6, 2, "85% Cl 3p"], [12.7, 23.1, 4, "96% Cl 3p"], [14.4, 22.2, 4, "73% Cl 3p"], [15.1, 28.3, 2, "37% Cl 3p, 35% N 2p"], [17.7, 34.9, 2, "63% N 2p, 29% H 1s"], [18.6, 21.2, 2, "31% Cl 3p, 26% Ge 4s"], [25.2, 14.9, 4, "86% Cl 3s"], [26.4, 27.3, 2, "53% Cl 3s, 22% N 2s"], [27.8, 33.8, 2, "39% N 2s, 23% Cl 3s"], [392.7, 601.4, 2, "100% N 1s", "DFT's"]], "BEB_cross_section_Å²": {"12 eV": 0.0926, "15 eV": 1.9, "20 eV": 5.68, "30 eV": 10.8, "50 eV": 14.9, "70 eV": 15.6, "100 eV": 14.9, "200 eV": 11.5, "500 eV": 6.62, "1000 eV": 3.97}, "its_peak": {"eV": 70, "Å²": 15.6}, "BEB_rate_coefficient_for_Maxwellian_electrons_m³_per_s": {"kT = 2 eV": 2.5e-16, "kT = 3 eV": 2.5e-15, "kT = 5 eV": 1.9e-14, "kT = 10 eV": 1.1e-13}, "agreement": "Its first level, at 11.07 eV, is 2% above ωB97M-V's vertical ionisation energy. Its peak is 12% above that on Hartree–Fock's levels, and its rate at kT = 3 eV is 30% above theirs."}, "in_ωB97M-V": {"dipole_moment_D": 2.26, "mean_polarisability_Å³": 11.8}, "atoms_in_ωB97X-D3(BJ)_Å": "Ge 0.000 0.000 0.000; Cl -0.776 1.862 -0.689; Cl 0.518 0.258 2.036; Cl 1.716 -0.424 -1.163; N -1.130 -1.396 -0.124; H -1.948 -1.335 0.467; H -1.391 -1.651 -1.067", "run_times": ["ωB97X-D3(BJ) relaxations of a neutral species, with its vibrations, and its single points in four functionals and with spin–orbit coupling, and its ions at that structure, its Hartree–Fock orbitals and its dipole in small fields, in PySCF (7 atoms): 523 s on 4 vCPUs (AMD EPYC).", "ωB97X-D3(BJ) single points of a neutral and its cation, with the neutral's Hartree–Fock orbitals and G0W0 levels, in PySCF (7 atoms): 72 s on 4 vCPUs (Intel Xeon)."]}